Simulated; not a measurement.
{"formula": "YAuIn2", "space_group": "I4/mmm", "property": "Bader charges", "method": {"name": "r²SCAN, with Bader's analysis of the density", "program": "our DFT code", "known_error": "In our tests on over 100 crystals, our DFT code's and VASP's mean charges of an element differed by 0.01 e in the median, and by about 0.3 e at most, in perchlorates, where our DFT code's match a calculation with all the electrons."}, "notes": ["Sites are numbered by element in the order of the structure's list, and are given only where an element's atoms differ by 0.05 e or more.", "A Bader charge is not an oxidation state: in a salt it's usually smaller, and in an alloy it also counts how the atoms share the space.", "Our own script averages the atoms' charges, and gives any maximum of the density on a bond between two like atoms of a non-metal or metalloid to those atoms.", "Electrons between the atoms, as in an electride, count as an atom's unless the density has a maximum there.", "The values leave out spin–orbit coupling."], "structure": {"cell": {"a": 4.711, "c": 16.577}, "sites": [["Y", "4e", 0, 0, 0.134], ["Au", "4d", 0, 0.5, 0.25], ["In", "4c", 0, 0.5, 0], ["In", "4e", 0, 0, 0.3556]], "relaxed_in": "r²SCAN", "starting_structure": "a calculated one from the Alexandria database"}, "values": {"mean_charges_e": {"Y": 1.63, "Au": -1.13, "In": -0.25}, "charges_of_unlike_sites_e": {"In1": -0.5, "In2": 0.01}, "mean_basin_volumes_Å3": {"Y": 16.0, "Au": 25.0, "In": 25.5}}, "ground_state": {"method": "r²SCAN", "program": "our DFT code", "energy_above_hull_meV_per_atom": 34, "magnetic_order": "none"}, "run_times": {"this_property": ["Our DFT code, r²SCAN single point with Bader charges (8 atoms, 512 k-points): 24 s on 4 vCPUs (AMD EPYC)."]}}